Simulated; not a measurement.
{"formula": "Ba2Bi4Sb", "space_group": "I4/mmm", "property": "relaxed structure and formation energy", "method": {"name": "r²SCAN+rVV10", "program": "our DFT code"}, "notes": ["A learned potential took the relaxation's first steps, and DFT finished it. No distortion of lower symmetry was looked for, except any that an order of spins or orbitals brings, so the crystal may be unstable against one.", "The values with spin–orbit coupling rest on a further run, with no atom moved. All the others leave it out. In our tests on six compounds, our DFT code and VASP differed by 0.01 eV per atom on average in the coupling's effect on the formation energy.", "The hull is built from a list of measured and predicted phases of these elements, in the same method. Most of those were relaxed by a learned potential and then loosely by DFT, which in a few left the potential's cell as it was.", "Without spin–orbit coupling, which lowers free atoms of Tl, Pb, Bi and Po, the cohesive energy is too high.", "The states at the Fermi level are averaged over about 0.1 eV.", "The formation energy is relative to bcc Ba, rhombohedral Bi and rhombohedral Sb.", "Our list of phases has no other structure of this formula, so none was compared."], "structure": {"cell": {"a": 6.864, "c": 10.808}, "sites": [["Ba", "4c", 0, 0.5, 0], ["Bi", "8f", 0.25, 0.25, 0.25], ["Sb", "2a", 0, 0, 0]], "relaxed_in": "r²SCAN+rVV10", "before_relaxation": {"source": "a calculated one from the Alexandria database", "space_group": "I4/mmm", "cell": {"a": 6.952, "c": 10.902}, "sites": [["Ba", "4c", 0, 0.5, 0], ["Bi", "8f", 0.25, 0.25, 0.25], ["Sb", "2a", 0, 0, 0]]}}, "values": {"formation_energy_eV_per_atom": -0.581, "energy_above_hull_meV_per_atom": 140, "cohesive_energy_eV_per_atom": 3.07, "band_gap_eV": 0.0, "states_at_fermi_level_per_eV_per_atom": 0.62, "unenhanced_sommerfeld_coefficient_mJ_per_K2_per_mol_of_atoms": 1.46, "density_g_per_cm3": 8.04, "volume_Å3_per_atom": 36.38, "magnetic_order": "none", "formation_energy_with_spin_orbit_eV_per_atom": -0.607, "band_gap_with_spin_orbit_eV": 0.0, "states_at_fermi_level_with_spin_orbit_per_eV_per_atom": 0.62, "dimensions_of_bonding": 3, "is_polar": false, "nearest_neighbours_Å": {"Ba–Sb": 3.43, "Bi–Bi": 3.43}, "neighbours": {"Ba": "2 Sb at 3.43 Å and 8 Bi at 3.63 Å", "Bi": "4 Bi at 3.43 Å, 4 Ba at 3.63 Å and 2 Sb at 3.63 Å", "Sb": "4 Ba at 3.43 Å"}, "lowest_mixture_of_other_formulas": [{"formula": "BaBi2", "space_group": "P2_1/m", "share_of_atoms": 0.429, "formation_energy_eV_per_atom": -0.817, "structure_is_by_analogy": true}, {"formula": "BaBiSb", "space_group": "P2_1/m", "share_of_atoms": 0.429, "formation_energy_eV_per_atom": -0.864, "structure_is_by_analogy": true}, {"formula": "Bi", "share_of_atoms": 0.143}], "energy_above_that_mixture_meV_per_atom": 140}, "notes_on_the_results": {"notes": ["No moments survive from a start with parallel spins."], "on_the_method": {"known_error": "On compounds with a large volume per atom in our tests, it missed measured formation enthalpies by 0.06 eV per atom and volumes by 1.7% on average. Its competing phases and elements may have used any of our builds. Put on one zero, their energies agreed within 0.13 meV per atom in nine of ten, but about one magnetic run in fifty ended in another state."}}, "run_times": {"relaxation_and_ground_state": ["The learned potential PET-MAD, first guess at the structure, which DFT may not use (7 atoms): 13 s on 4 vCPUs (AMD EPYC).", "Our DFT code, r²SCAN+rVV10 single point, 3 runs (7 atoms): from 7 s (5×5×5 k-mesh, light settings) to 11 s (75 k-points, spin-polarised) on 4 vCPUs (AMD EPYC), summing to 27 s.", "Our DFT code, r²SCAN+rVV10 relaxation, 2 runs (7 atoms, 4 steps): 8 s (144 k-points) and 12 s (7×7×7 k-mesh) on 16 vCPUs (AMD EPYC).", "Our DFT code, r²SCAN+rVV10 single point with band energies (7 atoms, 200 k-points, bands at 90 k-points): 9 s on 16 vCPUs (AMD EPYC).", "Our DFT code, r²SCAN+rVV10 single point with density of states (7 atoms, 75 k-points, 600-point k-mesh for the density of states): 15 s on 4 vCPUs (AMD EPYC).", "Our DFT code, r²SCAN+rVV10+SOC single point with density of states (7 atoms, 75 k-points, 600-point k-mesh for the density of states): 14 s on 16 vCPUs (Intel Xeon).", "Together these used 15 vCPU-minutes."]}}